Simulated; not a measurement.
{"defect": "a dangling bond on As, backed by two Ga and one As", "passivant": "Se in place of the As", "place": "1.2 Å into the GaAs from interface 2, the lower As-terminated (001) face of GaAs under Al₂O₃", "stack": "Al₂O₃ on As-terminated GaAs(001)", "series": ["one dangling bond's passivants (at H108, a dangling bond on As, backed by two Ga and one As) in a stack of Al₂O₃ on As-terminated GaAs(001), by the passivant", "Se in place of the As on the dangling bonds in a stack of Al₂O₃ on As-terminated GaAs(001)"], "model": "The clean cell has 242 atoms and is 11.3 × 11.3 Å in the plane. It repeats 19 Å of GaAs and 12 Å of amorphous Al₂O₃, with no vacuum. The cell is a periodic stack of 19 Å of GaAs(001), at its own r²SCAN lattice in the plane, and 12 Å of amorphous Al₂O₃, of about 3.1 g/cm³. The channel's two faces have 12 As–Al and 4 As–H bonds, and 4 As–As between their own atoms. The film has just enough oxygen to close every shell. The learned potentials NEP89 and PET-MAD melted the film and cooled it over about 110 ps, with restraints that kept the faces' chosen bonds, the layers and a small dipole, and kept it from crystallising. It was chosen from several such quenches for a clean gap and a weak field in the channel, in r²SCAN. r²SCAN made and undid 24 defects in it, to let it settle, and relaxed its atoms and its period. A real interface has many local structures, and this is only one model. Its faces' As was allowed to bond to the film's metal but not to O, which sets a large dipole. Eight As atoms there are threefold. In HSE06 the film's bands, and probably its defects' levels with them, lie 1.0 eV lower against the channel than on a cation-terminated (001) face, and the barrier for electrons is 0.4 eV in place of 1.4. Measured barriers are nearer the latter.", "method": "Plane-wave PAW DFT in our DFT code, with waves that fade out about a cutoff of 510 eV and end at 561, the one k-point (¼, ¼, ¼) and 0.01 eV of Gaussian smearing. The meta-GGA r²SCAN and the screened hybrid HSE06 each relaxed all the atoms, at a fixed lattice. The learned potential PET-MAD, which knows no charge, relaxed 12 starts of the bare defect and 17 with the passivant, and proposed their forms. Rough neutral single points, and then the relaxed states' orbitals, suggested which charges could be stable with the Fermi level between about -1.6 and 1.8 eV on HSE06's scale below. No charge past ±4 was tried, nor past ±2 in a cell that differs from the clean one only by an O atom or an added H. r²SCAN relaxed the likeliest forms, and any that were built by rule, with the charge +1, 0 or −1 when bare and 0, −1 or −2 with the passivant. HSE06 relaxed the lowest of them, and further starts. Each charge's lowest state was then solved again with a free spin and a search for lower electronic states. A charge counts only if it stays at the defect, and its periodic images are removed by this study's own solution of Komsa and Pasquarello's model for layered dielectrics. The single points are only of the charges that HSE06 holds. So small a cell can't show a shallow level. A layer's band edges are calculated apart, in the same functional on a k-mesh, and lined up by the potential at its inner atoms. They are the bulk material's, and lack a thin layer's confinement, though a monolayer's are those of the lone sheet. A crystal's have r²SCAN's shift from spin–orbit coupling, which nothing else has, and a glass's lie in the tails of its bands. No energy has vibrations or temperature.", "known_errors": "Against 10 measured activation energies of H₂'s reaction with dangling bonds and of the H's loss, with zero-point terms, HSE06 was 0.35 eV off on average (16% of their size). That missed our marks, but beat predicting no change between like cases. The others' mean misses were: HISS 0.36 eV (17%), r²SCAN 0.39 eV (18%). At the Si and Ge of a channel, its barriers counted from H₂ in the gas were on average 0.33 eV too low (21%), and its energies to free an H atom 0.48 eV too high (18%). Some of the measured barriers count from H₂ dissolved in the oxide, which could move that first error by 0.1 eV (6%) either way. Those are all in Si, SiGe, SiC or SiO₂, and no other material's, passivant's or step's energy was checked. r²SCAN's anharmonic X–H stretches were on average 2.6% from 12 measured ones, some of them on free surfaces. That failed our check, as it did no better between like cases than predicting no change. Against 10 measured levels of dangling bonds at Si and SiC under SiO₂, HSE06 was 0.58 eV off on average (28% of the gap). That failed our check, as it did no better between like cases than predicting no change. On Si its +1/0 levels were on average 0.31 eV too low (28%), and its 0/−1 levels 0.13 eV too high (12%). On SiC those of a C adatom over a second-layer C, which may not be the measured centre, were 2.01 eV too high (62%). Against 46 measured levels of main-group defects in bulk crystals, placed in the middle of such stacks' channels, HSE06 gave a value for 43, and was 0.13 eV off on average (7% of the gap). That missed our marks, but beat predicting no change between like cases. Against 24 measured levels of transition metals placed likewise, HSE06 was 0.18 eV off on average (13% of the gap). That passed our check. Against 9 measured levels in insulators, which are less surely assigned, HSE06 gave a value for 7, and was 0.54 eV off on average (8% of the insulator's calculated gap), mostly too low. That missed our marks, but beat predicting no change between like cases. Against 36 measured valence offsets at insulators, HSE06 was 0.73 eV off on average (36% of their size), mostly too low. That missed our marks, but beat predicting no change between like cases. HSE06's isotropic hyperfine couplings were a median of 22% from 9 measured ones. That missed our marks, but beat predicting no change between like cases. This stack's HSE06 barrier for holes from GaAs into amorphous Al₂O₃, as a mean over its interfaces, is 1.01 eV (36%) over the median of 3 laboratories' measurements, which span 0.7 eV. This stack's HSE06 barrier for electrons from the valence edge of GaAs into amorphous Al₂O₃, as a mean over its interfaces, is 1.87 eV (54%) under the median of 2 laboratories' measurements. A 4×4 k-mesh moved r²SCAN's formation energies of seven defects by up to 0.03 eV (about 1%) in a stack on Si that is 12 Å wide, and a Si vacancy's by 0.18 eV (about 5%) in one of 11 Å. The search for forms had one round unless the method says two, and it can miss a lower one, above all in a glass. After one round, a harder search put some charge over 0.1 eV lower in r²SCAN in 18 of 70 random defects, by 0.55 eV on average (19% of those formation energies) and up to 1.3. After two, a third round did so in 8 of 50 others, by 0.47 eV on average (23% of those formation energies) and up to 1.0. A state with fewer than two unpaired electrons had our DFT code's light search for lower electronic states, and its standard one lowered none of 180 such states. In 139 defects, VASP's r²SCAN levels on the same structures differed by 0.02 eV on average (0.8% of the first layer's HSE06 gap). In 73 cases drawn at random, a wider search from another seed found a passivated form over 0.1 eV lower in r²SCAN for 21, by up to 3.44 eV (74% of its binding energy). In 69 cases, VASP's r²SCAN binding energy on the same structures differed by 0.03 eV on average (0.5%).", "notes": ["Bare: None of the other charges that were tried gave HSE06 a deep level in that range. This cell can't show a shallow level."], "conventions": "Edges, levels and orbitals count from each functional's own valence edge of GaAs, where that layer comes nearest to the bare defect. A built-in field makes that edge vary with depth, which moves any energy that changes the charge. A binding energy is what it takes to remove the passivant, and a reaction energy is negative where passivation gives energy off. A solid element has its r²SCAN structure, with rVV10 for As, a dense k-mesh, and no spin unless it's Cr, Mn, Fe, Co or Ni. An energy at an edge or at mid-gap has the Fermi level there in GaAs, and each defect in its lowest held charge. Atoms keep their numbers in the clean stack, added ones follow those, and z runs across the layers. Each near atom is at its periodic image nearest the defect, so a bond may cross the cell's edge. An IAO charge is an atom's charge in our DFT code's intrinsic atomic orbitals.", "band_edges_eV": {"HSE06": {"GaAs": {"valence": 0.0, "conduction": 1.25}, "amorphous Al₂O₃": {"valence": -3.65, "conduction": 1.79}}, "HISS": {"GaAs": {"valence": 0.0, "conduction": 1.62}, "amorphous Al₂O₃": {"valence": -4.22, "conduction": 2.28}}, "TASK": {"GaAs": {"valence": 0.0, "conduction": 1.56}, "amorphous Al₂O₃": {"valence": -3.36, "conduction": 2.75}}, "r²SCAN": {"GaAs": {"valence": 0.0, "conduction": 0.85}, "amorphous Al₂O₃": {"valence": -3.06, "conduction": 1.32}}, "G₀W₀ from HSE06, in the bulk crystal, on HSE06's scale, with no like correction to the defect's levels": {"known_error": "G₀W₀'s edges aren't shown to be better than the hybrids'. It has no vertex terms or vibrations, its gap of Si is 1.41 eV, or 26% over the 1.12 measured at room temperature, and a start from r²SCAN made seven crystals' gaps 6 to 15% narrower.", "GaAs": {"valence": -0.58, "conduction": 0.91}}}, "reaction_energy_at_mid-gap_eV": {"exchanging atoms with trigonal Se and grey As": {"HSE06": -0.32, "HISS": -0.31, "r²SCAN": -0.28}}, "effect on the gap of GaAs": {"bare, it has the charge −1 across the gap, as a fixed charge or an ionised acceptor; with the passivant, it has a deep level in the gap": ["HSE06", "HISS", "TASK", "r²SCAN"]}, "lowest_held_charges_as_the_Fermi_level_rises_through_that_gap": {"bare": {"HSE06": ["−1"], "HISS": ["−1"], "TASK": ["−1"], "r²SCAN": ["−1"]}, "passivated": {"HSE06": ["0", "−1", "−2"], "HISS": ["0", "−1", "−2"], "TASK": ["0", "−1", "−2"], "r²SCAN": ["0", "−1", "−2"]}}, "charge_transition_levels_eV": {"bare": "No deep level was found.", "passivated": {"0/−1": {"HSE06": 1.02, "HISS": 1.15, "TASK": 0.81, "r²SCAN": 0.67}, "−1/−2": {"HSE06": 1.03, "HISS": 1.23, "TASK": 1.07, "r²SCAN": 0.79}}}, "agreement_of_the_functionals": {"all_give_the_reaction_with_the_elements_one_sign": true}, "bare_at_mid-gap_in_HSE06": [{"charge": "−1", "net_spin_moment_mu_B": 0, "atoms": [{"atom": "As5", "bonds_angstrom": {"Ga14": 2.481, "As4": 2.483, "Ga13": 2.541}, "bond_angles_degrees": [98.6, 102.3, 107.4], "iao_charge": -0.1, "iao_charge_in_the_clean_stack": 0.18}], "largest_move_of_a_host_atom_angstrom": {"within 5 Å": 0.51, "beyond": 0.1}, "included_correction_for_periodic_images_eV": 0.05}], "passivated_in_HSE06": [{"charge": "0", "net_spin_moment_mu_B": 0, "atoms": [{"atom": "Se243", "bonds_angstrom": {"As4": 2.448, "Ga14": 2.566, "Ga13": 2.674}, "bond_angles_degrees": [101.9, 105.1, 111.3], "iao_charge": -0.05}], "new_bonds_angstrom": {"As4–Se243": 2.45, "Ga13–Se243": 2.67, "Ga14–Se243": 2.57}, "largest_move_of_a_host_atom_angstrom": {"within 5 Å": 0.09, "beyond": 0.06}, "included_correction_for_periodic_images_eV": 0.0, "near_atoms_angstrom": {"Se243": [0.0, 0.0, 0.0], "As4": [-1.75, -1.7, 0.13], "Ga14": [1.91, -0.89, 1.47], "Ga13": [-1.2, 2.11, 1.13], "Al179": [0.37, -0.03, -3.28], "O235": [-1.43, -0.41, -2.97], "O198": [0.53, -2.0, -2.76], "O130": [-0.33, 1.76, -2.97], "Al211": [2.2, -1.79, -1.99], "Al224": [-1.78, -1.98, -2.26], "O240": [2.24, -0.18, -2.84], "As18": [-2.47, 0.64, 2.66], "As23": [0.51, -2.3, 2.83], "Ga15": [-0.71, -3.69, 1.27], "Al209": [-2.11, 1.22, -3.22], "As8": [3.69, -1.82, -0.03], "Ga10": [-3.87, -0.82, 1.28]}}, {"charge": "−1", "net_spin_moment_mu_B": 1, "atoms": [{"atom": "Se243", "bonds_angstrom": {"Ga14": 2.44, "Ga13": 2.531}, "bond_angles_degrees": [111.0], "iao_charge": -0.19}, {"atom": "As4", "bonds_angstrom": {"Al224": 2.368, "Ga15": 2.424, "Ga10": 2.436}, "bond_angles_degrees": [113.6, 118.4, 120.1], "iao_charge": -0.2, "iao_charge_in_the_clean_stack": -0.13}], "new_bonds_angstrom": {"Ga13–Se243": 2.53, "Ga14–Se243": 2.44}, "largest_move_of_a_host_atom_angstrom": {"within 5 Å": 0.26, "beyond": 0.12}, "hirshfeld_spins": {"As4": 0.45, "Se243": 0.25}, "hyperfine_couplings_MHz": [{"atom": "As4", "isotope": "As-75", "isotropic": 525.4, "principal_values": [364.4, 366.7, 845.1]}, {"atom": "Se243", "isotope": "Se-77", "isotropic": 221.9, "principal_values": [86.6, 87.9, 491.1]}, {"atom": "As20", "isotope": "As-75", "isotropic": 75.9, "principal_values": [69.4, 70.3, 87.9]}, {"atom": "Ga10", "isotope": "Ga-69", "isotropic": 29.1, "principal_values": [25.9, 27.1, 34.2]}], "localised_orbitals": [{"eV": 0.36, "spin": "up", "filling": 1.0, "share_on_the_near_atoms": 0.67, "largest_shares": {"As4": 0.25, "Se243": 0.23, "As6": 0.13}}], "included_correction_for_periodic_images_eV": 0.06}, {"charge": "−2", "net_spin_moment_mu_B": 0, "atoms": [{"atom": "Se243", "bonds_angstrom": {"Ga14": 2.422, "Ga13": 2.485}, "bond_angles_degrees": [108.1], "iao_charge": -0.23}, {"atom": "O172", "bonds_angstrom": {"Al128": 1.695, "Al191": 1.754}, "bond_angles_degrees": [164.1], "iao_charge": -0.95, "iao_charge_in_the_clean_stack": -0.91}, {"atom": "Al190", "bonds_angstrom": {"O199": 1.718, "O201": 1.758, "O156": 1.796, "O131": 1.826}, "bond_angles_degrees": [102.0, 102.4, 104.9, 105.9, 118.8, 120.3], "iao_charge": 1.38, "iao_charge_in_the_clean_stack": 1.35}], "new_bonds_angstrom": {"Ga13–Se243": 2.49, "Ga14–Se243": 2.42}, "broken_bonds_angstrom": {"O172–Al190": 2.76}, "largest_move_of_a_host_atom_angstrom": {"within 5 Å": 0.37, "beyond": 0.37}, "localised_orbitals": [{"eV": 0.83, "spin": "both", "filling": 1.0, "share_on_the_near_atoms": 0.59, "largest_shares": {"As6": 0.24, "Se243": 0.18, "As4": 0.12, "H107": 0.05}}], "included_correction_for_periodic_images_eV": 0.2}], "higher_forms_with_the_passivant": {"charge −1": {"HSE06": [{"eV_higher": 0.03, "net_spin_moment_mu_B": 1, "new_bonds_angstrom": {"Ga13–Se243": 2.51, "Ga14–Se243": 2.44}, "broken_bonds_angstrom": {"O172–Al190": 2.71}}], "r²SCAN": [{"eV_higher": 0.04, "net_spin_moment_mu_B": 1, "new_bonds_angstrom": {"Ga13–Se243": 2.51, "Ga14–Se243": 2.45}, "broken_bonds_angstrom": {"O172–Al190": 2.73}}]}}, "run_times": ["r²SCAN relaxation in our DFT code, 5 runs (241 to 242 atoms): 146 to 766 s each on 16 vCPUs (AMD EPYC, Intel Xeon).", "search of the defect's forms with the learned potential PET-MAD, 2 runs (241 atoms): 129 to 200 s each on 16 vCPUs (AMD EPYC, Intel Xeon).", "r²SCAN single point with a search for lower states in our DFT code, 2 runs (241 to 242 atoms): 100 to 229 s each on 32 vCPUs (AMD EPYC, AMD EPYC 9755).", "r²SCAN rough single points on the proposed forms in our DFT code, 3 runs (241 atoms): 108 to 134 s each on 16 vCPUs (AMD EPYC, Intel Xeon).", "r²SCAN relaxation in our DFT code, 11 runs (241 to 242 atoms): 14 to 24 s each on one H100.", "HSE06 relaxation in our DFT code (242 atoms): 32 s on one H200.", "HSE06 single point with a search for lower states in our DFT code (242 atoms): 48 s on one H200.", "HSE06 relaxation in our DFT code, 2 runs (241 atoms): 460 to 2,180 s each on 32 vCPUs (AMD EPYC 9755, Intel Xeon).", "HSE06 relaxation in our DFT code, 5 runs (241 atoms): 19 to 36 s each on one H100.", "HSE06 single point with a search for lower states in our DFT code (241 atoms): 1,109 s on 32 vCPUs (Intel Xeon).", "HISS single point with a search for lower states in our DFT code, 4 runs (241 atoms): 62 to 66 s each on one H100.", "HISS single point with a search for lower states in our DFT code (242 atoms): 74 s on one H200.", "TASK single point with a search for lower states in our DFT code, 4 runs (241 atoms): 14 to 17 s each on one H100.", "TASK single point with a search for lower states in our DFT code (242 atoms): 99 s on 32 vCPUs (AMD EPYC).", "r²SCAN single point with a search for lower states in our DFT code, 3 runs (241 atoms): 14 to 17 s each on one H100.", "HSE06 single point with a search for lower states in our DFT code, 3 runs (241 atoms): 48 to 53 s each on one H100."]}